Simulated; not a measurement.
{"formula": "Fe3Ge", "space_group": "Fm-3m", "property": "pair of antisites", "of": {"defect": "Fe and Ge on each other's sites", "charge": 0}, "method": {"name": "r²SCAN supercell, relaxed in a fixed cell", "program": "dft", "known_error": "It wasn't checked against measurement; in our tests larger cells changed it by up to 0.52 eV, and may change it by more where the two atoms aren't neighbours or leave their sites."}, "notes": ["Two nearby atoms of unlike elements, from among Fe and Ge, were exchanged in a ferromagnetic supercell of 64 atoms that repeats every 10.0 Å, and all atoms were relaxed in the fixed cell.", "An element's sites are numbered in the order in which the structure lists them.", "The remaining notes are on the crystal's structure and ground state.", "A real form can lie above another if it is made at high pressure or temperature. DFT can also misrank two forms, as r²SCAN puts rutile above anatase, and hcp Co above bcc.", "r²SCAN puts the magnetic metals Cr, Fe and Co too low in energy beside many of their compounds, so one that has been made can seem unstable, most of all where that element is among its competing phases.", "r²SCAN can give a metal moments that are too large, or that the real one lacks, and can choose the wrong order."], "structure": {"cell": {"a": 5.753}, "sites": [["Fe", "4a", 0, 0, 0], ["Fe", "8c", 0.25, 0.25, 0.25], ["Ge", "4b", 0.5, 0.5, 0.5]], "relaxed_in": "r²SCAN", "starting_structure": "a calculated one from the Materials Project"}, "values": {"energy_to_exchange_two_nearby_atoms_eV": 0.28}, "ground_state": {"method": "r²SCAN", "program": "dft", "energy_above_hull_meV_per_atom": 65, "magnetic_order": "ferromagnetic"}, "notes_on_the_results": {"notes": ["The cheapest pair is Fe1–Ge (2.88 Å), whose exchange takes 0.28 eV.", "The mean distance to the atoms that were nearest to each site goes from 2.49 to 2.45 Å with Ge on Fe1's site (8 Fe) and from 2.49 to 2.48 Å with Fe on Ge's site (8 Fe). The only distance that shortens by 0.4 Å or more, to under 3.6 Å, is Fe–Ge, from 2.88 to 2.44 Å.", "The exchanged atoms' moments: Fe +2.8 μB, against +2.7 on its own site. Each is counted in a sphere whose size follows the atom's shortest bond, so part of a change can come from that. It changes the crystal's net moment by +2.54 μB.", "The swap is set against the supercell relaxed without it, which lies 0.07 eV under the undistorted crystal. A learned potential (PET-OMat) gave DFT its first guesses, and found no other low minimum by pushing the atoms around this pair, leaving aside any in which it goes back. Also relaxed: Fe2–Ge (2.49 Å), 0.16 eV higher. That comparison is only on the relaxation's coarser k-points.", "The remaining notes are on the crystal's structure and ground state.", "The crystal lies 65 meV per atom above another structure of this formula, one from the Materials Project in space group Pm-3m."]}, "run_times": {"this_property": ["The learned potential PET-OMat, relaxations of a supercell with an antisite pair (64 atoms, 2 defect positions): 27 s on 16 vCPUs (AMD EPYC).", "r²SCAN relaxation in a fixed cell, 2 runs (64 atoms, 3×3×3 k-mesh, spin-polarised): 81 s (5 steps) and 2.1 min (7 steps) on 16 vCPUs.", "r²SCAN relaxation in a fixed cell (64 atoms, 3×3×3 k-mesh, spin-polarised, 7 steps): 13 min on 4 vCPUs (Intel Xeon Platinum 8124M).", "r²SCAN single point, 4 runs (spin-polarised): from 3 s (4 atoms, 432 k-points) to 3.6 min (64 atoms, 3×3×3 k-mesh) on 4 vCPUs, summing to 6.5 min.", "r²SCAN single point, 2 runs (64 atoms, 6×6×6 k-mesh, spin-polarised): 10 s each on one H100 GPU.", "Together these used 2.3 vCPU-hours and 20 s of an H100.", "Its runs, timed or not, include those on the perfect crystal."]}}